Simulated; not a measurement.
{"formula": "Ni5Al3Ge2", "space_group": "Cmcm", "property": "optical response and colour of a metal", "method": {"name": "r²SCAN", "program": "dft", "known_error": "In our tests on 21 metals, its reflectance near 633 nm missed the measured one by 4 percentage points in the median, but by 19 to 28 in copper, TiN and AuAl₂, and in an earlier test by 38 in VN."}, "notes": ["The spectrum is that of independent particles, without local fields or spin–orbit coupling. The free electrons' damping isn't calculated, but taken as 0.1 eV. The transitions between bands are smeared by 0.1 eV, and their lifetimes, which would smooth peaks and dips, are left out.", "A reflectance is a flat surface's at normal incidence, and the colour is that of its mirror reflection in daylight. They and ε are means over polarisations. The film is free-standing and has that mean ε, and the sunlight is AM1.5G. The sphere is far smaller than the wavelength, and a value for a range is a mean over photon energy.", "The lowest plasmon is taken as the first energy at which ε₁ rises through zero with an ε₂ under 2, or under 5 if that zero is sharp. The strongest peak of energy loss can lie far higher. Over 8 eV ε₁ often grazes zero, so the plasmon can be many eV wide, and another zero could have counted. Its energy hasn't been tested against measurement."], "structure": {"cell": {"a": 3.865, "b": 12.003, "c": 10.923}, "sites": [["Ni", "4c", 0, 0.3377, 0.25], ["Ni", "8f", 0, 0.1587, 0.1312], ["Ni", "8f", 0, 0.4826, 0.6311], ["Al", "4a", 0, 0, 0], ["Al", "8f", 0, 0.3315, 0.0191], ["Ge", "4c", 0, 0.7101, 0.25], ["Ge", "4c", 0, 0.9607, 0.25]], "relaxed_in": "r²SCAN", "starting_structure": "a guess, made by putting other elements into another crystal's structure, and relaxing or resizing it with learned potentials"}, "values": {"unscreened_plasma_energy_of_free_electrons_eV": 4.58, "least_unscreened_plasma_energy_over_polarisations_eV": 2.95, "polarisation_of_plasmon_and_onset": "along a", "lowest_plasmon_eV": 18.3, "interband_onset_eV": null, "reflectance_percent": {"450 nm": 42, "550 nm": 44, "633 nm": 48, "650 nm": 49}, "permittivity_at_633_nm": {"ε1": -0.3, "ε2": 13}, "interband_ε2": {"0.5 eV": 48, "0.75 eV": 37, "1 eV": 34, "1.25 eV": 22, "1.5 eV": 17, "2 eV": 13, "3 eV": 11, "5 eV": 13}, "plasmonic_quality_−ε1/ε2_at_633_nm": 0.02, "colour_CIELAB": {"L*": 73, "a*": 1, "b*": 3, "C*": 3}, "sunlight_absorbed_by_an_opaque_piece_percent": 43, "daylight_through_a_10_nm_film_percent": 34, "width_of_hyperbolic_range_eV": 0.0, "absorption_of_a_small_sphere_in_water_um2_per_um3": {"400 to 700 nm": 18, "700 to 1350 nm": 6.6}, "mean_interband_ε2_from_800_to_2500_nm": 30}, "ground_state": {"method": "r²SCAN", "program": "dft", "energy_above_hull_meV_per_atom": 39, "magnetic_order": "none"}, "notes_on_the_results": {"notes": ["The free electrons' plasma energy is 4.58 eV (6.2 along a, 3.9 along b and 3.0 along c). The plasmon is given for light polarised along a, where the crystal conducts best. That polarisation's ε₁ first rises through zero at 2.23 eV, but with an ε₂ of 12 that is too damped to count as a plasmon. The lowest zero that is sharp, or has little loss, is the plasmon at 18.30 eV.", "Up to 8 eV, the mean ε₂ of the transitions between bands has a local peak of 13 at 4.8 eV. For light polarised along a, the ε₂ of the transitions between bands is already over 1 at 0.3 eV, the lowest energy that is looked at, so no onset is given. A clear window, in which it stays under 1 just above the plasmon, is looked for only where the plasmon lies under 5 eV.", "At 633 nm, by axis, ε is −2.4 + 12i along a, 3.1 + 14i along b and −1.6 + 13i along c. Depending on the polarisation, it reflects 50% along a, 45% along b and 49% along c, a contrast of 5 points.", "The absorption of a small sphere of it in water has no strong, clear peak between 0.5 and 5 eV, but rises to 39 μm² per μm³ by 5 eV. The sphere's plasmon needs ε₁ near −3.5 and a small ε₂.", "From 1.64 eV to 2.22 eV, ε₁ is negative for one polarisation and positive for another, and that is the widest of several such stretches. But to count as hyperbolic it has to be larger in size than ε₂ in both, and no such range is 0.05 eV wide. Within that stretch it comes nearest at 1.94 eV, where ε is −2.6 + 12i along a, 3.0 + 14i along b and −1.9 + 13i along c."]}, "run_times": {"this_property": ["r²SCAN single point with independent-particle optics (20 atoms, 288 k-points, 144-point k-mesh for the optics, 262 bands, k·p interpolation between the k-points): 72 s on 16 vCPUs (AMD EPYC)."]}}